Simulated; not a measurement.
{"formula": "RbGeBrF2", "space_group": "P2_1/m", "property": "orbital make-up of the electronic states", "method": {"name": "r²SCAN+rVV10, with Löwdin's projections of the states", "program": "our DFT code", "known_error": "In our tests on 61 crystals, our DFT code and VASP agreed within 0.05 eV on a centre and 1 point on a share nine times in ten, but another choice of orbitals often changes a share by 10 to 60% of itself, and typically moves a centre by 0.1 eV, or by 0.3 for an early metal's d and 0.7 for a metal's p."}, "notes": ["Our DFT code projects the states on free atoms' orbitals, made orthogonal by Löwdin's method, and our own script averages over energy, so counts and shares are approximate.", "A shell's centre is the mean energy of the middle 80% of its filled states, over all its element's atoms, and its marks are the means around their 10% and 90% points. Its count includes its share of the bonds, so a formally empty shell has one too.", "What a shell has below the lowest energy that is counted, as in the 2s bands of N, O and F, is left out, so its count can be short.", "Energies are from the valence-band top, and states are counted down to −12 eV, or −17 for Rb 4p and Ge 4s. A shell may have gaps between its marks, so its centre is a mean and needn't be a level. Weight in a distant band can pull a mark far out, and the centre too.", "The shares of the highest filled and the lowest empty state are means over any states that are degenerate with them. Those within 0.3 eV can differ, since a flatter band nearby can outweigh that state.", "The rest of the states lies in shells that aren't named, such as most elements' outer s, or in no orbital, as between the atoms. Most metals' empty p shells aren't projected on, so their neighbours' counts and shares take in part of that weight.", "These states are calculated without spin–orbit coupling, which would split Br 4p and Rb 4p.", "The remaining notes are on the crystal's structure and ground state.", "The gap of a halide in r²SCAN+rVV10 is typically 25 to 35% too narrow, by our tests."], "values": {"filled_shells": {"Rb 4p": {"electrons_per_atom": 6.0, "centre_eV": -9.06, "lower_mark_eV": -9.1, "upper_mark_eV": -8.9}, "Ge 4s": {"electrons_per_atom": 1.6, "centre_eV": -4.53, "lower_mark_eV": -7.8, "upper_mark_eV": -0.2}, "Ge 4p": {"electrons_per_atom": 1.2, "centre_eV": -2.89, "lower_mark_eV": -4.9, "upper_mark_eV": -0.2}, "Br 4p": {"electrons_per_atom": 5.5, "centre_eV": -1.43, "lower_mark_eV": -3.2, "upper_mark_eV": -0.5}, "F 2p": {"electrons_per_atom": 5.6, "centre_eV": -3.95, "lower_mark_eV": -6.2, "upper_mark_eV": -2.6}}, "shares_within_0.3_eV_of_the_valence_band_top_percent": {"Br 4p": 42, "Ge 4s": 26, "Ge 4p": 19, "F 2p": 11, "the rest": 2}, "shares_within_0.3_eV_of_the_conduction_band_bottom_percent": {"Ge 4p": 73, "F 2p": 8, "Br 4p": 7, "the rest": 12}, "shares_of_the_highest_filled_state_percent": {"Br 4p": 45, "Ge 4s": 26, "Ge 4p": 19, "F 2p": 9, "the rest": 1}, "shares_of_the_lowest_empty_state_percent": {"Ge 4p": 75, "F 2p": 7, "Br 4p": 7, "the rest": 11}}, "structure": {"cell": {"a": 5.848, "b": 6.306, "c": 7.277, "beta": 111.62}, "sites": [["Rb", "2e", 0.151, 0.25, 0.3391], ["Ge", "2e", 0.3498, 0.25, 0.8891], ["Br", "2e", 0.759, 0.25, 0.8282], ["F", "4f", 0.2289, 0.0425, 0.7037]], "relaxed_in": "r²SCAN+rVV10", "starting_structure": "a calculated one, made by putting other elements into a structure from the Materials Project or the Crystallography Open Database and relaxing it with the learned potential PET-OMat"}, "ground_state": {"method": "r²SCAN+rVV10", "program": "our DFT code", "energy_above_hull_meV_per_atom": 73, "magnetic_order": "none"}, "notes_on_the_results": {"notes": ["The highest energy at which Rb 4p holds most of the states is −8.99 eV, and the next band begins 1.20 eV above that."]}, "run_times": {"this_property": ["Our DFT code, r²SCAN+rVV10 single point with density of states (10 atoms, 80 k-points, 720-point k-mesh for the density of states): 42 s on 16 vCPUs (Intel Xeon)."]}}